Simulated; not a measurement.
{"formula": "SrUO2(SeO3)2", "space_group": "P-1", "property": "orbital make-up of the electronic states", "method": {"name": "r²SCAN, with Löwdin's projections of the states", "program": "our DFT code", "known_error": "In our tests on 61 crystals, our DFT code and VASP agreed within 0.05 eV on a centre and 1 point on a share nine times in ten, but another choice of orbitals often changes a share by 10 to 60% of itself, and typically moves a centre by 0.1 eV, or by 0.3 for an early metal's d and 0.7 for a metal's p."}, "notes": ["Our DFT code projects the states on free atoms' orbitals, made orthogonal by Löwdin's method, and our own script averages over energy, so counts and shares are approximate.", "A shell's centre is the mean energy of the middle 80% of its filled states, over all its element's atoms, and its marks are the means around their 10% and 90% points. Its count includes its share of the bonds, so a formally empty shell has one too.", "What a shell has below the lowest energy that is counted, as in the 2s bands of N, O and F, is left out, so its count can be short.", "Energies are from the valence-band top, and states are counted down to −12 eV. A shell may have gaps between its marks, so its centre is a mean and needn't be a level. Weight in a distant band can pull a mark far out, and the centre too.", "In reality the 5f states of U are much changed by spin–orbit coupling and by correlation, which are left out, so their figures are only a rough guide.", "The shares of the highest filled and the lowest empty state are means over any states that are degenerate with them. Those within 0.3 eV can differ, since a flatter band nearby can outweigh that state.", "The rest of the states lies in shells that aren't named, such as most elements' outer s, or in no orbital, as between the atoms. Most metals' empty p shells aren't projected on, so their neighbours' counts and shares take in part of that weight.", "The empty d shell of Sr is projected on for the shares, and not for the counts.", "The d shells of Sr and U are wide enough to take in part of the neighbours' states, so their weight in the filled states can be too high.", "These states are calculated without spin–orbit coupling, which would split Se 4p.", "The remaining notes are on the crystal's structure and ground state.", "Where empty 5f levels set the gap, that in r²SCAN can be far narrower than a hybrid functional's, and we haven't tested it against measurement.", "With spin–orbit coupling a gap in r²SCAN is usually too narrow, so it needn't be nearer the real one than the gap without."], "structure": {"cell": {"a": 5.713, "b": 6.804, "c": 11.316, "alpha": 104.49, "beta": 93.83, "gamma": 109.58}, "sites": [["Sr", "2i", 0.1671, 0.2511, 0.4385], ["U", "2i", 0.3326, 0.7382, 0.8361], ["Se", "2i", 0.1953, 0.1892, 0.8762], ["Se", "2i", 0.2282, 0.6945, 0.342], ["O", "2i", 0.0583, 0.5177, 0.6562], ["O", "2i", 0.0628, 0.6643, 0.909], ["O", "2i", 0.1818, 0.9814, 0.7514], ["O", "2i", 0.1784, 0.8961, 0.4434], ["O", "2i", 0.3814, 0.4143, 0.8426], ["O", "2i", 0.402, 0.1336, 0.9695], ["O", "2i", 0.4005, 0.1888, 0.2428], ["O", "2i", 0.422, 0.6246, 0.4257]], "relaxed_in": "r²SCAN", "starting_structure": "a measured one from the Crystallography Open Database"}, "values": {"filled_shells": {"U 6d": {"electrons_per_atom": 1.7, "centre_eV": -3.52, "lower_mark_eV": -5.7, "upper_mark_eV": -2.0}, "U 5f": {"electrons_per_atom": 2.6, "centre_eV": -1.95, "lower_mark_eV": -3.7, "upper_mark_eV": -0.7}, "Se 4p": {"electrons_per_atom": 2.1, "centre_eV": -4.56, "lower_mark_eV": -6.0, "upper_mark_eV": -1.1}, "O 2p": {"electrons_per_atom": 4.7, "centre_eV": -2.41, "lower_mark_eV": -5.4, "upper_mark_eV": -0.6}}, "shares_within_0.3_eV_of_the_valence_band_top_percent": {"O 2p": 70, "Se 4p": 11, "U 5f": 5, "Sr 4d": 2, "the rest": 12}, "shares_within_0.3_eV_of_the_conduction_band_bottom_percent": {"U 5f": 95, "O 2p": 3, "Se 4p": 1, "the rest": 1}, "shares_of_the_highest_filled_state_percent": {"O 2p": 69, "Se 4p": 11, "U 5f": 6, "Sr 4d": 1, "the rest": 12}, "shares_of_the_lowest_empty_state_percent": {"U 5f": 99}}, "ground_state": {"method": "r²SCAN", "program": "our DFT code", "energy_above_hull_meV_per_atom": 0, "magnetic_order": "none"}, "run_times": {"this_property": ["Our DFT code, r²SCAN single point with density of states, 2 runs (24 atoms, 60 k-points, 495-point k-mesh for the density of states): 85 s to 2.6 min each on 16 vCPUs (AMD EPYC).", "Of these, the runs added for the analysis of the shells (methods run: r²SCAN) used 41 vCPU-minutes.", "Of these, the runs added for the analysis of the band edges (methods run: r²SCAN) used 23 vCPU-minutes.", "A calculation may also rest on runs that weren't added for it."]}}